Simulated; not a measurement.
{"title": "Dissociative adsorption, on bare α-quartz SiO₂(0001), closed by siloxane bridges: N₂H₄ dissociates at a bond to H", "sort": "dissociative adsorption", "process": "Steps of this sort occur in chemical vapour and atomic layer deposition. These molecules and this surface are one of many combinations that were calculated for comparison, and need not be a working process.", "equation": "N₂H₄ → NHNH₂* + H*", "notation": "A star marks what is bound to the surface.", "surface": "bare α-quartz SiO₂(0001), closed by siloxane bridges", "molecules": ["N₂H₄, hydrazine"], "series": [{"series": "on several surfaces: N₂H₄ dissociates at a bond to H", "what_changes": "the surface", "here": "bare α-quartz SiO₂(0001), closed by siloxane bridges"}, {"series": "on bare α-quartz SiO₂(0001), closed by siloxane bridges: HY dissociates at a bond to H", "what_changes": "the molecule HY", "here": "N₂H₄"}], "method": {"slab": "The slab was cut from the bulk crystal, with five planes of Si. Its lowest layers are held at the bulk's places, and their cut bonds are capped with OH. Its top was annealed with the learned potential PET-MAD-S 1.6, and r²SCAN+rVV10 then chose among several forms. The cell has r²SCAN+rVV10's own lattice constants. Its highest filled level lies at its back. For this record DFT relaxed all but the 56 held atoms of the slab's 126 (Si₃₅H₁₄O₇₇), in a periodic cell of 12.88 by 12.88 Å at 120° (1.44 nm²) that is 25 Å high. Any DFT that went into making the slab beforehand, as for its lattice constants, was done in our DFT code, another plane-wave PAW code.", "dft": "Plane-wave PAW DFT in VASP 6.6.1, with a cutoff of 500 eV, the Γ point alone, Gaussian smearing of 0.01 eV and a dipole correction. Each gas is one molecule in a box, at the same cutoff. The PAW datasets are VASP's H_GW, N_GW_new, O_GW_new and Si, whose projectors are applied in real space on slabs. Structures were converged on r²SCAN+rVV10's own forces, to 0.03 eV/Å unless a doubt says otherwise, by our optimiser, in which a learned potential only chooses the next point. Each energy is then a single point from a fresh start, with its total moment held at a whole number. Where a closed shell on a slab had orbitals that polarise easily, or a narrow gap, a start with opposed moments was tried too, and a triplet if that won, if the gap was narrow or, in r²SCAN+rVV10, if one atom had filled and empty levels close together. A molecule with a small gap was tried at other total moments. Other methods began from r²SCAN+rVV10's moments, and on a slab kept an open shell's total. The lowest state is given, and that search can miss a lower one. The values in HSE06-D3(BJ), rev-vdW-DF2 and RPBE are such single points on r²SCAN+rVV10's structures, and not those methods' own minima or saddles. RPBE has no dispersion term, so can put a state that dispersion binds, as it does a large adsorbed molecule, far too high. Short launches in RPBE start each run, seed its spins, and print the charges of r²SCAN+rVV10's orbitals, which they then hold still. Their energies and forces, of which VASP can warn, aren't used.", "search": "Paths were searched with the potential PET-MAD (PET-MAD-S 1.6, learned from r²SCAN without spin), with D3(BJ) added. From 2 choices of reacting atoms it relaxed 200 poses with the bonds half made, tried to climb from 20 of them to saddles, and drove the bonds from 52 other starts, and found 28 paths, repeats included. A second learned potential made 72 further searches for saddles and relaxed 200 poses of the adsorbed gas. 5 of the lowest paths were then tried in DFT. The record gives one that runs downhill from the gas if there is one, and otherwise the lowest, preferring those without side reactions. Each saddle has a negative curvature in DFT, and was followed down on both sides. A lower path, or another reaction altogether, may exist. Any barrier between the gas and the path's start wasn't searched for in DFT.", "clusters": "A value “on a cluster” is the slab's in HSE06-D3(BJ), plus the named method's less HSE06-D3(BJ)'s on H10N2O4Si2, which is cut from each structure around the reacting atoms, with H on its 6 cut bonds. A gas is its own cluster. Those runs are PySCF's, all-electron and scalar-relativistic (X2C), with density fitting and no counterpoise correction. The functionals are in x2c-TZVPPall with added diffuse functions, and the VV10 and rVV10 terms are evaluated on densities that were converged without them. CCSD(T) is on restricted Hartree–Fock orbitals in x2c-TZVPPall, with a frozen core, and without the empty natural orbitals that MP2 and HSE06 hardly fill. MP2 adds those orbitals and the step to x2c-QZVPPall with diffuse functions, without extrapolating. Whatever the cluster leaves out, such as most of a molecule's binding by dispersion, stays the hybrid's. In six other cases, ωB97M-V's values on a cluster lay a mean 0.07 eV (6%) from its values on the whole slab in our DFT code, mostly binding more, and 0.19 eV (25%) for one adsorption.", "zero_point_terms": "They are harmonic, from the vibrations of 12 atoms at and around the reacting bonds, with all the others held. Each is for r²SCAN+rVV10's own states, and needn't suit a method whose value is between others. DFT's are from central differences of 0.03 Å, which soften the turning of an X–H, so that a free H₂'s or HF's reads up to about 200i cm⁻¹. "}, "known_errors": ["This sort of step missed our check against measurements. Against 2 measured activation energies of water's and methanol's sticking on Si(001), with zero-point terms added, r²SCAN+rVV10 was off by 0.45 eV on average (123% of their mean size), and too low in each. On the same structures the error was 0.27 eV (74%) in HSE06-D3(BJ), 0.33 eV (92%) in rev-vdW-DF2, 0.15 eV (40%) in RPBE. An apparent activation energy of sticking is only a rough measure of the saddle's energy from the gas. No precursor was checked. These checks, and any counts of repeated searches, are from calculations in our DFT code, another code. On our DFT code's structures for 81 cases, VASP's barriers and energies differed from that code's by a mean 0.016 eV in r²SCAN+rVV10 (1.4% of their mean size), by 0.009 eV or less in HSE06-D3(BJ) and RPBE (under 1%), and by 0.031 eV in rev-vdW-DF2 (3%). In the 38 quickest of 64 cases that were repeated whole, r²SCAN+rVV10's values differed by a median 0.013 eV (1%). But three of those searches ended with another path or site, and had values up to fourfold, or 1.5 eV, apart.", "In 97 random steps of this kind, searched with one potential, a second search with twice the tries found a path more than 0.1 eV lower, or one with no barrier, in 16, where barriers averaged 0.9 eV. Three slower ones hadn't ended, and neither search can find a mechanism that wasn't among its routes.", "In our DFT code, a finer k-mesh moved barriers and reaction energies by under 0.01 eV on average (under 1%), and by 0.17 eV at most.", "Energies are electronic ones, extrapolated to no smearing, with no zero-point, thermal or entropy terms and no spin–orbit coupling. They hold for this slab and coverage, and the slab's size wasn't varied for this case."], "doubts": ["This face is a dense and perfect network, which holds both Si atoms of an opened bridge close together. So a high energy here is probably mostly strain, and says little about an amorphous film's siloxane bridges.", "Some of these results are doubtful; see the notes after them."], "reacting_bonds": {"site_and_mechanism": "with the molecule's H brought to an O atom bonded to two Si, and its N to a Si atom bonded to four O, across the bond between those", "bonds_to_form": ["H129–O76", "N127–Si69"], "bonds_to_break": ["H129–N127", "O76–Si69"]}, "outcome": "One saddle was found on the path. After that the atoms had to be dragged into the product's bonding, and fell out of it when they were let go, so the path's end is no minimum.", "values": [{"quantity": "barrier, for a part of the step", "definition": "The energy of the saddle less that of the path's start.", "eV": {"r²SCAN+rVV10": 2.56, "CCSD(T) on a cluster": 2.66, "HSE06-D3(BJ)": 2.56, "rev-vdW-DF2": 2.43, "RPBE": 2.59, "ωB97M-V on a cluster": 2.55}, "agreement": "The slab's 3 methods with dispersion span 0.13 eV, or 5% of r²SCAN+rVV10's value.", "zero_point_term_to_add_eV": {"r²SCAN+rVV10": -0.09}}, {"quantity": "saddle's energy from the gas, for a part of the step", "definition": "The energy of the saddle less that of the reactants apart. It's negative where the saddle lies below the gas's level.", "eV": {"r²SCAN+rVV10": 2.16, "CCSD(T) on a cluster": 2.33, "HSE06-D3(BJ)": 2.23, "rev-vdW-DF2": 2.06, "RPBE": 2.87, "ωB97M-V on a cluster": 2.19}, "agreement": "The slab's 3 methods with dispersion agree on the sign, and span 0.17 eV, or 8% of r²SCAN+rVV10's value. RPBE, without dispersion, has the same sign as r²SCAN+rVV10.", "zero_point_term_to_add_eV": {"r²SCAN+rVV10": 0.01}}, {"quantity": "adsorption energy", "definition": "The energy of the path's start less that of the reactants apart. It's negative where the gas binds. In that state Si69–N127 formed already, though none of the step's bonds has parted. Only places near the reacting sites were searched.", "eV": {"r²SCAN+rVV10": -0.4, "CCSD(T) on a cluster": -0.33, "HSE06-D3(BJ)": -0.33, "rev-vdW-DF2": -0.37, "RPBE": 0.27, "ωB97M-V on a cluster": -0.36}, "agreement": "The slab's 3 methods with dispersion agree on the sign, and span 0.07 eV, or 18% of r²SCAN+rVV10's value. RPBE, without dispersion, has the opposite sign to r²SCAN+rVV10.", "zero_point_term_to_add_eV": {"r²SCAN+rVV10": 0.1}}, {"quantity": "reaction energy to the lowest product found", "definition": "The same equation's energy, to the lowest product of a separate search over sites and conformers, which was built by rule and relaxed by DFT. No path to that product was calculated. This case's series take this value. Its route or site, before it relaxed: with the molecule's N on a top Si that has turned outwards, and its H on the O that lay beneath that Si. In it O56 is bonded to H129 and Si49; Si91 is bonded to O126, O84, O76 and N127; N127 is bonded to H130, N128 and Si91; H129 is bonded to O56.", "eV": {"r²SCAN+rVV10": -0.61, "HSE06-D3(BJ)": -0.56, "rev-vdW-DF2": -0.65, "RPBE": -0.3}, "agreement": "The slab's 3 methods with dispersion agree on the sign, and span 0.09 eV, or 15% of r²SCAN+rVV10's value. RPBE, without dispersion, has the same sign as r²SCAN+rVV10."}], "notes": ["Where two minima follow each other on the path, the saddle between them wasn't located. They can differ in conformation or in bonding.", "The first search's path had its top at +2.16 eV from the reactants apart in r²SCAN+rVV10, and a saddle at which none of the step's bonds was clearly changing. So the search was repeated from another seed. That gave a path whose saddles and end reach +2.12 eV, and whose last energy, with any further reactions, is +2.12 eV. It was less sound or not clearly better, so this record gives the first. The first's last energy is +1.60 eV.", "No rate is given, since the barrier or the vibrations that were calculated don't support one.", "HSE06-D3(BJ)'s exact exchange is on VASP's coarser grid (PRECFOCK = Fast). "], "states": {"about": "All of these are r²SCAN+rVV10's, unless a key names another method. An atom's number is its place in the cell, and a bonded neighbour is any atom within about 1.3 times the sum of the covalent radii, which at a saddle can be a mere contact. Energies count from the surface before the step, with any arriving gas far away. An imaginary wavenumber is from DFT's curvature along a direction that the optimiser's model gave, so its size is roughly a lower limit. Stiff vibrations are the harmonic ones above 1300 cm⁻¹, of the atoms around the reacting bonds alone. A slab's gap and edges are those of the whole thin slab at its k-points, surface states and underside included, so they aren't the material's own. Where a molecule has no bound empty level, its LUMO is a state of its box. The dipole is the whole cell's, and is positive where its positive end is on top. Bader's charges are from VASP's smooth valence density, in basins that critic2 found, and in tests lay up to 0.23 e from those of our DFT code (about 6% of Si's, and 10% of H's). ", "in_order": [{"state": "the surface before the step", "is": "a minimum", "lengths_Å": {"O76–Si69": 1.6}, "bonded_neighbours_Å": {"Si69": "O76 1.60, O125 1.61, O81 1.61, O60 1.62", "O76": "Si69 1.60, Si91 1.61"}, "bader_charges_e": {"Si69": 3.24, "O76": -1.62}, "gap_eV": {"r²SCAN+rVV10": 6.52, "HSE06-D3(BJ)": 7.71}, "band_edges_from_the_vacuum_eV": {"r²SCAN+rVV10": {"highest_filled": -8.78, "lowest_empty": -2.26}, "HSE06-D3(BJ)": {"highest_filled": -9.71, "lowest_empty": -2.0}}, "dipole_e_Å": -0.36}, {"state": "the arriving gas", "is": "a molecule of N₂H₄", "lengths_Å": {"H129–N127": 1.02}, "stiff_vibrations_per_cm": [1328, 1666, 1680, 3418, 3430, 3524, 3530], "bonded_neighbours_Å": {"N127": "H130 1.01, H129 1.02, N128 1.43", "H129": "N127 1.02"}, "bader_charges_e": {"N127": -0.81, "H129": 0.4}, "homo_lumo_gap_eV": {"r²SCAN+rVV10": 5.76, "HSE06-D3(BJ)": 6.31}}, {"state": "the path's start", "is": "a minimum", "energy_eV": -0.4, "lengths_Å": {"H129–O76": 2.58, "N127–Si69": 2.08, "H129–N127": 1.02, "O76–Si69": 1.63}, "stiff_vibrations_per_cm": [1484, 1621, 1677, 3409, 3425, 3480, 3499], "bonded_neighbours_Å": {"Si69": "O76 1.63, O81 1.63, O125 1.64, O60 1.71, N127 2.08", "O76": "Si91 1.60, Si69 1.63", "N127": "H130 1.02, H129 1.02, N128 1.46, Si69 2.08", "H129": "N127 1.02"}, "bader_charges_e": {"Si69": 3.24, "O76": -1.62, "N127": -0.94, "H129": 0.46, "sum over the atoms from the gas": 0.07}, "gap_eV": {"r²SCAN+rVV10": 4.9, "HSE06-D3(BJ)": 5.98}, "dipole_e_Å": 0.09}, {"state": "the saddle", "is": "a saddle", "energy_eV": 2.16, "lengths_Å": {"H129–O76": 0.98, "N127–Si69": 1.75, "H129–N127": 2.36, "O76–Si69": 1.96}, "angles_deg": {"N127–H129–O76": 80, "Si69–O76–H129": 110, "H129–N127–Si69": 72, "O76–Si69–N127": 80}, "imaginary_wavenumber_per_cm": 219, "stiff_vibrations_per_cm": [1323, 1457, 1683, 3428, 3501, 3544, 3565], "bonded_neighbours_Å": {"Si69": "O81 1.64, O125 1.65, O60 1.75, O76 1.96, N127 1.75", "O76": "H129 0.98, Si91 1.68, Si69 1.96", "N127": "H130 1.01, N128 1.42, Si69 1.75", "H129": "O76 0.98"}, "bader_charges_e": {"Si69": 3.21, "O76": -1.52, "N127": -1.19, "H129": 0.69, "sum over the atoms from the gas": -0.04}, "gap_eV": {"r²SCAN+rVV10": 3.83, "HSE06-D3(BJ)": 4.88}, "dipole_e_Å": -0.32}, {"state": "intermediate 1", "is": "a minimum", "energy_eV": 1.48, "lengths_Å": {"H129–O76": 0.97, "N127–Si69": 1.88, "H129–N127": 2.46, "O76–Si69": 1.92}, "other_bonds_since_the_reactants": "Si91–N127 formed"}, {"state": "the path's end", "is": "no minimum, but the point to which the atoms were dragged", "energy_eV": 1.6, "lengths_Å": {"H129–O76": 0.97, "N127–Si69": 1.83, "H129–N127": 2.48, "O76–Si69": 2.3}, "other_bonds_since_the_reactants": "Si91–N127 formed"}]}, "structures": {"about": "Positions in Å of the reacting groups and the atoms that hold them, with the vacuum along +z. The slab is periodic in its plane, so two bonded atoms may be printed a cell apart. The minima and saddles are r²SCAN+rVV10's.", "the path's start": "O60 6.68 5.02 11.87; Si69 6.84 5.11 13.57; O76 7.99 6.27 13.60; O81 5.28 5.44 13.92; Si91 7.85 7.81 13.20; O125 7.34 3.56 13.79; N127 7.06 5.22 15.64; N128 6.30 4.27 16.45; H129 8.04 5.10 15.89; H130 6.81 6.14 15.98; H131 6.51 3.36 16.03; H132 5.33 4.44 16.19", "the saddle": "O60 6.62 5.22 11.96; Si69 6.80 5.15 13.70; O76 8.35 6.23 13.21; O81 5.19 5.31 14.01; Si91 7.95 7.86 13.06; O125 7.27 3.57 13.76; N127 7.26 5.74 15.28; N128 6.55 5.38 16.45; H129 9.10 6.04 13.81; H130 8.00 6.38 15.53; H131 6.54 4.37 16.54; H132 5.58 5.67 16.34"}, "notes_on_the_results": {"doubts": ["At the saddle none of the step's own bonds is clearly forming or breaking: each is either well beyond a bond's length or little changed by the unstable mode, in which H130 moves most. So it's either a very loose saddle or that of another motion on the way, such as a group's turning. Values that rest on it are this path's, and a better path may lie lower.", "The path cuts one of the face's top bridges. The Si–O bond beneath a top Si was only tried as a product, with no path to it."]}, "run_times": ["search for the step's paths with the learned potential PET-MAD and D3(BJ), 2 runs (132 atoms): 14,047 to 15,161 s each on 16 vCPUs (AMD EPYC).", "first guesses at the step's saddles with the learned potential PET-MAD and D3(BJ), 2 runs (132 atoms): 514 to 627 s each on 16 vCPUs (AMD EPYC).", "searches for saddles and their ends with a learned potential, and not DFT, 4 runs (132 atoms): 4 to 262 s each on one shared H100.", "relaxations with a learned potential, and not DFT, 3 runs (132 atoms): 24 to 66 s each on one shared H100.", "checks of the proposed structures with the learned potential PET-MAD and D3(BJ), 2 runs (132 atoms): 34 to 45 s each on 8 vCPUs (AMD EPYC, Intel Xeon).", "search for the lowest product with the learned potential PET-MAD and D3(BJ) (132 atoms): 267 s on 16 vCPUs (Intel Xeon).", "single points of a molecule or a capped cluster in HSE06-D3(BJ), ωB97M-V, r²SCAN+rVV10, in a triple-zeta basis, in PySCF, 4 runs (6 to 18 atoms): 22 to 119 s each on 8 vCPUs (AMD EPYC, Intel Xeon).", "CCSD(T) of a molecule or a capped cluster in a triple-zeta basis, with MP2 in a quadruple-zeta one, in PySCF, 2 runs (6 to 12 atoms): 12 to 103 s each on 8 vCPUs (Intel Xeon).", "CCSD(T) of a molecule or a capped cluster in a triple-zeta basis, with MP2 in a quadruple-zeta one, in PySCF, 2 runs (18 atoms): 428 to 636 s each on 16 vCPUs (AMD EPYC)."]}